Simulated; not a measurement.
{"formula": "Ra4SrH10", "space_group": "R-3m", "property": "spin–orbit splittings at the band edges", "method": {"name": "r²SCAN with spin–orbit coupling", "program": "dft", "known_error": "In our tests on 11 semiconductors with no atom heavier than tellurium, r²SCAN's split-off energies were typically 5% under the measured ones (in Carrier and Wei, arXiv:cond-mat/0403409), while its gaps are usually too narrow, and its spin splittings have had only one test against measurement (Sakano et al., arXiv:1205.3005)."}, "notes": ["The bands, and so the gap, were made self-consistent with spin–orbit coupling, with no atom moved.", "The crystal has an inversion, which with time reversal keeps every level twofold, so no band's spins are split.", "Coordinates of k are in the reciprocal axes of the conventional cell.", "The remaining notes are on the crystal's structure and ground state.", "Nearly all the compounds of Ra from which the hull is built are copies of like elements' compounds, so a missing competing phase is likelier than usual.", "The gap in r²SCAN is typically 20 to 30% too narrow, by our tests."], "values": {"r²SCAN_gap_without_the_coupling_eV": 1.47, "r²SCAN_gap_with_the_coupling_eV": 1.48, "valence_top_at": "Γ", "conduction_bottom_at": "zone-boundary point k = (0, 0.5, 1)", "valence_spin_splitting_meV": 0, "valence_spin_splitting_coefficient_α_eV_Å": 0, "conduction_spin_splitting_meV": 0, "conduction_spin_splitting_coefficient_α_eV_Å": 0}, "structure": {"cell": {"a": 4.546, "c": 55.536}, "sites": [["Ra", "6c", 0, 0, 0.2011], ["Ra", "6c", 0, 0, 0.3964], ["Sr", "3a", 0, 0, 0], ["H", "6c", 0, 0, 0.0452], ["H", "6c", 0, 0, 0.15], ["H", "6c", 0, 0, 0.2525], ["H", "6c", 0, 0, 0.346], ["H", "6c", 0, 0, 0.4478]], "relaxed_in": "r²SCAN", "starting_structure": "a guess, made by putting other elements into another crystal's structure, with its cell estimated from like compounds, by learned potentials and a fit to DFT's volumes"}, "ground_state": {"method": "r²SCAN", "program": "dft", "energy_above_hull_meV_per_atom": 49, "magnetic_order": "none"}, "notes_on_the_results": {"notes": ["Without the coupling, neither edge is a threefold level that lies clear of the other bands, so no split-off energy is given."]}, "run_times": {"this_property": ["r²SCAN+SOC single point with band energies (15 atoms, 25 k-points, with a search for the band edges over many further k-points): 5.0 min on 16 vCPUs (Intel Xeon)."]}}